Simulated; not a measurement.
{"formula": "Li2SrGeS4", "space_group": "I-42m", "property": "point defect", "of": {"defect": "Li vacancy"}, "method": {"name": "r²SCAN supercell at one k-point, searched from several starting structures in PBEsol, corrected for its size, and set against HSE06's band edges", "program": "VASP 6.6.1, with our DFT code for the band edges and the permittivity, and pydefect 0.10.1 for the correction", "known_error": "This sort of defect wasn't checked systematically, but donors' levels deeper than 0.1 eV were 0.4 eV from measured ones on average, and anion vacancies' 0.6 eV, and localised holes were up to 0.8 eV too deep; formation energies were 0.5 eV off for Schottky and Frenkel pairs, nearly all in halides, and a like calculation of neutral oxygen vacancies was 0.8 eV off."}, "notes": ["Charges from +3 to −1 were calculated, in a supercell of 48 atoms whose images lie 10.2 Å apart. There, at one mean-value k-point, away from Γ, VASP relaxed 14 defect structures with PBEsol, and then, with r²SCAN, the best at each charge that the defect held. A relaxation stops, often at its first step in the second functional, once it is predicted to gain under 4 meV more in the first or 8 meV in the second, and that gain is counted. One that runs out of steps may have up to 50 meV left. The size correction (after Kumagai and Oba) uses a static permittivity of 8.7 to 9.9 by axis.", "The remaining notes are on the crystal's structure and ground state.", "The gap in r²SCAN is typically 20 to 30% too narrow, by our tests."], "caution": "Some of these results are doubtful; see the notes after them.", "values": {"host_band_gap_eV": 3.25, "stable_charges": [1, 0, -1], "further_charges_may_be_stable": true, "transition_levels": [{"charges": "+1/0", "above_valence_band_eV": null, "below_conduction_band_eV": null}, {"charges": "0/-1", "above_valence_band_eV": 0.68, "below_conduction_band_eV": 2.56, "kind": "hole localised at the defect"}], "formation_energy_with_fermi_level_at_valence_band_top_eV": {"+3": 1.02, "+1": 0.87, "0": 1.06, "-1": 1.74}, "formation_energy_with_fermi_level_in_mid_gap_eV": 0.12, "growth_for_these_energies": {"favours_the_defect": "most", "chemical_potentials_from_elements_at_0_K_eV": {"Li": -2.58}, "in_equilibrium_with": ["elemental S", "solid Sr₂GeS₄ from the Materials Project", "solid GeS₂ from the Materials Project"]}, "opposite_growth": {"chemical_potentials_from_elements_at_0_K_eV": {"Li": -1.76}, "in_equilibrium_with": ["elemental Ge", "solid Li₂S from the Materials Project", "solid SrS from the Materials Project"], "adds_to_formation_energy_eV": 0.82}, "unpaired_electrons": {"+1": 0, "0": 1, "-1": 0}}, "structure": {"cell": {"a": 6.56, "c": 7.822}, "sites": [["Li", "4d", 0, 0.5, 0.25], ["Sr", "2a", 0, 0, 0], ["Ge", "2b", 0, 0, 0.5], ["S", "8i", 0.1959, 0.1959, 0.3379]], "relaxed_in": "r²SCAN", "starting_structure": "a measured one from the Crystallography Open Database"}, "ground_state": {"method": "r²SCAN", "program": "our DFT code", "energy_above_hull_meV_per_atom": 0, "magnetic_order": "none"}, "notes_on_the_results": {"notes": ["Aligned by the mean electrostatic potential, HSE06's valence-band top lies 0.44 eV below r²SCAN's, and its conduction-band bottom 0.23 eV above r²SCAN's, whose gap is 2.58 eV with the supercell's settings. Unless it is said below, a deep level stays put while those edges move, so its depth changes by that edge's shift.", "The level (+1/0) isn't settled, since if the localised hole comes out too deep, it comes out too near the valence band. The crossing (+1/−1) doesn't depend on that, and lies 0.43 eV above the valence-band top. At the level (0/−1) the hole is localised on a single S (one with 1 Ge, 1 Li and 2 Sr neighbours). Its energy is taken from the orbital that it empties, in the distorted cell with that orbital filled, since r²SCAN would spread it out, and moves with the valence-band top from r²SCAN to HSE06. In our tests holes that spread this far over their neighbours came out 0.2 to 0.3 eV too deep in a cell of the usual size.", "At a charge of −1, its 4 nearest S (at first 2.47 Å away) move about 0.05 Å outwards. At a charge of +1, one S atom nearby moves 1.4 Å towards the site, and then has 1 S at 2.12 Å and 1 Ge at 2.39 Å. At a charge of 0 the defect has the localised hole. 50% of its orbital is on one S, with 29% in all on four more S, up to 4.9 Å away. The first S's bond to Ge, of 2.19 Å, lengthens by 0.06 Å, its bond to Li, of 2.43 Å, lengthens by 0.20 Å, and its 2 bonds to Sr, of 3.04 to 3.11 Å, lengthen by between 0.04 and 0.15 Å.", "At a charge of +3 it or the atoms near it can rearrange, but the best such structure that was found misses being stable by 0.14 eV where it comes nearest: one S atom nearby moves 1.4 Å towards the site, and then has 1 S at 2.12 Å and 1 Ge at 2.35 Å, while one other S atom moves 1.4 Å, and 4 atoms have between them formed 2 S–S bonds of 2.12 Å.", "The following capture's numbers are only for information, and aren't settled, since the carrier is loosely trapped, and in GaN such a one's emission came out 0.8 eV too low. At a charge of 0 the defect can capture an electron from the conduction-band bottom, which frees 2.57 eV. The atoms then move, by 2.3 amu^½ Å in mass-weighted distance, and give 0.48 eV to phonons, so the emission peaks at 2.09 eV. Of that relaxation, 0.22 eV is the correction for the cell's size, mostly for the ions' polarisation beyond it. The motion and its forces are only those within the cell. By the forces that set off that motion, the phonons' mean energy is 35 meV, and so the Huang–Rhys factor is 13. That makes the band 0.31 eV wide at half its height in the cold, and 0.40 eV at 300 K. The two states' parabolas cross 2.3 eV up, which is the classical barrier to capture without light. Any error in HSE06's gap passes into these energies.", "With the Fermi level at the valence-band top, Ge on Li's site and a distant vacancy of Ge together cost 1.4 eV less, so there this vacancy may turn into such a pair.", "These numbers aren't settled, and are only for information. With the Fermi level at the valence-band top, the formation energy came out at 1.00 eV at a charge of +2. Counted from the valence-band top, the runs put the level (+1/0) at 0.19 eV.", "With the Fermi level less than 1.50 eV below the conduction-band bottom its energy is below zero, so it would form until it had pushed the Fermi level back.", "The size correction reaches 1.5 eV, so the energy at a charge of +3 is less sure. The charge 0 is stable by only 0.24 eV, which is within this method's error, so it may not be stable at all. Only the nearest neighbours are listed, so longer bonds may be left out. HSE06 often makes so wide a gap too narrow, by a few tenths of an eV or, in the widest, by over 2 eV, so levels may lie further from one edge or both than is given, and one just inside the true gap may be missed. The edges' error also passes into the formation energies of charged states, and of those with a shallow or localised carrier."]}, "run_times": {"this_property": ["Our DFT code, r²SCAN single point (8 atoms, 75 k-points): 6 s on 4 vCPUs (Intel Xeon).", "Our DFT code, HSE06 single point with band energies (8 atoms, 75 k-points, bands at 3 k-points): 24 s on 16 vCPUs (AMD EPYC).", "Our DFT code, r²SCAN single point with band energies (8 atoms, 5×5×5 k-mesh, bands at 4 k-points): 5 s on 4 vCPUs (Intel Xeon).", "Our DFT code, r²SCAN DFPT Γ-point phonons, permittivity and Born charges with their ground state (8 atoms, 5×5×5 k-mesh, further k-points of its own for the field's response): 18 s on 16 vCPUs (AMD EPYC).", "pydefect, finite-size charge corrections, 22 runs: 1 to 3 s each on 4 vCPUs (AMD EPYC), summing to 40 s.", "Its runs, timed or not, include those on the perfect crystal, and any on an element, but not those behind its hull of competing phases."]}}